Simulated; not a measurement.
{"formula": "Ni5GeO4(BO3)2", "space_group": "Pmc2_1", "property": "band gap", "method": {"name": "HSE06, without phonons or spin–orbit coupling", "program": "dft", "known_error": "In our tests on 44 magnetic insulators of 3d metals, HSE06 missed the measured gap, mostly an edge of absorption, by 0.7 eV on average, and was usually too wide."}, "notes": ["The remaining notes are on the crystal's structure and ground state.", "r²SCAN+U can choose the wrong magnetic order, or give one to a crystal that really has none."], "caution": "The crystal's structure or ground state is in some doubt; see the notes after the results.", "values": {"band_gap_eV": 1.82, "gap_type": "direct", "valence_top_at": "Γ", "conduction_bottom_at": "Γ", "least_direct_gap_eV": 1.82, "sizes_of_the_largest_moments_within_atomic_spheres_μB": {"Ni": 1.69, "O": 0.14}}, "structure": {"cell": {"a": 2.96, "b": 9.333, "c": 12.108}, "sites": [["Ni", "2a", 0, 0.2387, 0], ["Ni", "2a", 0, 0.2444, 0.2863], ["Ni", "2a", 0, 0.2414, 0.5656], ["Ni", "2b", 0.5, 0.0156, 0.3988], ["Ni", "2b", 0.5, 0.2343, 0.7875], ["Ge", "2b", 0.5, 0.4924, 0.1686], ["B", "2b", 0.5, 0.0268, 0.1446], ["B", "2b", 0.5, 0.4888, 0.422], ["O", "2a", 0, 0.1332, 0.859], ["O", "2a", 0, 0.152, 0.4275], ["O", "2a", 0, 0.3682, 0.1403], ["O", "2a", 0, 0.3789, 0.7019], ["O", "2b", 0.5, 0.0992, 0.0464], ["O", "2b", 0.5, 0.1046, 0.2408], ["O", "2b", 0.5, 0.1226, 0.6444], ["O", "2b", 0.5, 0.3668, 0.9236], ["O", "2b", 0.5, 0.4125, 0.3218], ["O", "2b", 0.5, 0.4145, 0.5227]], "relaxed_in": "r²SCAN+U (U = 2.4 eV on Ni)", "starting_structure": "a calculated one from the Materials Project"}, "ground_state": {"method": "r²SCAN+U", "program": "dft", "energy_above_hull_meV_per_atom": 48, "band_gap_eV": 0.84, "magnetic_order": "ferrimagnetic", "kind_of_order_is_decided_in_this_method": false}, "notes_on_the_results": {"notes": ["Both edges belong to the minority spin.", "The remaining notes are on the crystal's structure and ground state.", "The magnetic order is undecided, since the lowest states are too close to rank with confidence."]}, "run_times": {"this_property": ["HSE06 single point with band energies (36 atoms, 24 k-points, bands at 5 k-points, spin-polarised): 4.5 min on 16 vCPUs (Intel Xeon)."]}}